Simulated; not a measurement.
{"material": "β-Al₀.₂₅In₀.₅Ga₁.₂₅O₃/β-AlGaO₃ on β-Ga₂O₃(010)", "family": "junctions of β-Ga₂O₃'s alloys", "design": {"substrate": "beta-Ga2O3", "face": "010", "first": "beta-Al0.25In0.5Ga1.25O3", "second": "beta-AlGaO3"}, "junction": "β-Al₀.₂₅In₀.₅Ga₁.₂₅O₃/β-AlGaO₃ on β-Ga₂O₃(010)", "structure": "β-gallia", "substrate": "β-Ga₂O₃", "face": "(010)", "method": {"program": "dft", "version": "0.2.0 for most permittivities and relaxations of superlattices", "settings": "PAW at 520 eV. Each layer is relaxed in r²SCAN as a strained bulk crystal. Its band edges are those of a dielectric-dependent hybrid, which is PBE0 with its share of exact exchange set once to the inverse of the layer's electronic permittivity in r²SCAN. r²SCAN adds the shifts from a finer k-mesh and from spin–orbit coupling. The potentials at the atoms of an r²SCAN superlattice line up the two layers, whose middles are held while the interfaces relax, and the barriers are the mean of its two interfaces'."}, "check_against_measurements": {"summary": "The barrier for electrons was compared with 10 measured junctions of β-(Al,Ga)₂O₃ on β-Ga₂O₃ (Bhuiyan et al., 2020, 2021 and 2023; Wakabayashi et al., 2018), each a valence offset from photoemission plus measured gaps, with up to 52% Al, which was rounded to eighths. Its mean error was 0.07 eV in a value and 0.12 eV in a change between two junctions, but nine of the ten come from one laboratory and are uncertain by 0.15 to 0.2 eV, and four are on (100), which isn't offered here since its calculated value depends by up to 0.2 eV on where the alloy's cell is cut. The barrier for holes, on which the type of alignment rests, failed its check, and the face's effect, alloys with In or more Al, other substrates and the gaps are unchecked.", "properties": {"barrier for electrons": {"bar": "met", "least_change_taken_as_resolved": "0.2 eV"}}, "failed": {"barrier for holes": "an error in a change of 0.133 eV, against a bar of 0.06 and 0.125 for predicting no change"}}, "warnings": "An alloy is one small ordered cell, the interfaces are undoped, and the atoms don't vibrate. Whether a layer could be grown, or would relax its strain, separate or take another structure, is untested.", "definitions": "The barrier for electrons is the second layer's conduction edge less the first's, and that for holes is the first's valence edge less the second's. Of the four methods, the last is the result, and the only one that the check against measurements speaks of. The substrate only sets the lattice in the plane. Strain is positive under tension, against a lattice that in an alloy is interpolated linearly between calculated ones.", "barriers_from_the_first_layer_into_the_second_eV": {"r²SCAN": {"electrons": 1.279, "holes": -0.129}, "HSE06": {"electrons": 1.278, "holes": -0.072}, "dielectric-dependent hybrid": {"electrons": 1.398, "holes": 0.137}, "that hybrid with spin–orbit coupling": {"electrons": 1.398, "holes": 0.136}}, "calculated_alignment": "straddling (type I)", "layers": [{"material": "β-Al₀.₂₅In₀.₅Ga₁.₂₅O₃", "is_an_ordered_model_of_an_alloy": true, "strains_along_the_cell_vectors_in_the_plane_percent": [-1.38, -2.45], "principal_strains_in_the_plane_percent": [-3.1, -1.11], "strain_along_the_growth_percent": 1.56, "mean_bonds_A": {"In–O": 2.13, "Al–O": 1.965, "Ga–O": 2.013, "Ga–O in tetrahedra": 1.839}, "electronic_permittivity_r2scan": 3.72, "share_of_exact_exchange": 0.269, "orbitals_of_the_edges_r2scan": {"valence": {"O 2p": 0.985, "Ga 3d": 0.011}, "conduction": {"O 2s": 0.292, "O 2p": 0.061, "In 5s": 0.196, "In 5p": 0.008, "Al 3s": 0.04, "Ga 4s": 0.389, "Ga 4p": 0.012}}, "gap_eV": {"r²SCAN": 2.587, "HSE06": 3.676, "dielectric-dependent hybrid": 4.58, "that hybrid with spin–orbit coupling": 4.582}, "structure_before_relaxing_A": {"symbols": ["O", "O", "O", "O", "O", "O", "O", "O", "O", "O", "O", "O", "In", "In", "Al", "Ga", "Ga", "Ga", "Ga", "Ga"], "cell": [[5.809, 0.0, 0.0], [-2.925066, 11.899769, 0.0], [0.0, 0.0, 3.157062]], "positions": [[0.156354, 1.963462, 0.0], [2.764431, 2.05866, 0.0], [0.04208, 5.902285, 0.0], [2.841854, 5.997484, 0.0], [0.119503, 9.841109, 0.0], [2.72758, 9.936307, 0.0], [4.304387, 0.047599, 1.578531], [1.582036, 3.891225, 1.578531], [4.190113, 3.986423, 1.578531], [-1.306179, 7.913346, 1.578531], [1.301898, 8.008545, 1.578531], [-1.420453, 11.85217, 1.578531], [2.990452, 4.045922, 0.0], [-0.106518, 7.853848, 0.0], [1.356015, 1.903963, 1.578531], [1.527919, 9.995806, 1.578531], [4.354899, 1.070979, 0.0], [-1.470965, 10.82879, 0.0], [-0.008432, 4.878905, 1.578531], [2.892366, 7.020864, 1.578531]]}, "structure_after_relaxing_A": {"symbols": ["O", "O", "O", "O", "O", "O", "O", "O", "O", "O", "O", "O", "In", "In", "Al", "Ga", "Ga", "Ga", "Ga", "Ga"], "cell": [[5.809, 0.0, 0.0], [-2.925066, 11.899769, 0.0], [0.0, 0.0, 3.165765]], "positions": [[0.203464, 1.845783, -0.0], [2.67586, 1.873616, 0.0], [0.049843, 5.74516, -0.0], [2.825002, 6.118782, 0.0], [0.179458, 10.02687, -0.0], [2.751245, 10.048528, -0.0], [4.339961, 0.11527, 1.582882], [1.483257, 3.700347, 1.582882], [4.283417, 3.840409, 1.582882], [-1.41233, 8.013077, 1.582882], [1.376556, 8.134524, 1.582882], [-1.459439, 11.873457, 1.582882], [2.944301, 4.003379, 0.0], [-0.081469, 7.884607, -0.0], [1.30467, 1.785459, 1.582882], [1.595114, 10.135021, 1.582882], [4.351385, 1.062431, 0.0], [-1.442604, 10.926703, -0.0], [0.000137, 4.782432, 1.582882], [2.871512, 7.081836, 1.582882]]}}, {"material": "β-AlGaO₃", "is_an_ordered_model_of_an_alloy": true, "strains_along_the_cell_vectors_in_the_plane_percent": [1.66, 1.85], "principal_strains_in_the_plane_percent": [1.64, 1.93], "strain_along_the_growth_percent": -1.58, "mean_bonds_A": {"Al–O": 1.942, "Ga–O in tetrahedra": 1.854}, "electronic_permittivity_r2scan": 3.37, "share_of_exact_exchange": 0.297, "orbitals_of_the_edges_r2scan": {"valence": {"O 2p": 0.981, "Ga 4p": 0.008}, "conduction": {"O 2s": 0.3, "O 2p": 0.061, "Al 3s": 0.198, "Ga 4s": 0.422, "Ga 4p": 0.018}}, "gap_eV": {"r²SCAN": 3.737, "HSE06": 4.881, "dielectric-dependent hybrid": 6.115, "that hybrid with spin–orbit coupling": 6.116}, "structure_before_relaxing_A": {"symbols": ["O", "O", "O", "O", "O", "O", "O", "O", "O", "O", "O", "O", "Al", "Al", "Al", "Al", "Ga", "Ga", "Ga", "Ga"], "cell": [[5.809, 0.0, 0.0], [-2.925066, 11.899769, 0.0], [0.0, 0.0, 2.942612]], "positions": [[0.156354, 1.963462, 0.0], [2.764431, 2.05866, 0.0], [0.04208, 5.902285, 0.0], [2.841854, 5.997484, 0.0], [0.119503, 9.841109, 0.0], [2.72758, 9.936307, 0.0], [4.304387, 0.047599, 1.471306], [1.582036, 3.891225, 1.471306], [4.190113, 3.986423, 1.471306], [-1.306179, 7.913346, 1.471306], [1.301898, 8.008545, 1.471306], [-1.420453, 11.85217, 1.471306], [2.990452, 4.045922, 0.0], [-0.106518, 7.853848, 0.0], [1.356015, 1.903963, 1.471306], [1.527919, 9.995806, 1.471306], [4.354899, 1.070979, 0.0], [-1.470965, 10.82879, 0.0], [-0.008432, 4.878905, 1.471306], [2.892366, 7.020864, 1.471306]]}, "structure_after_relaxing_A": {"symbols": ["O", "O", "O", "O", "O", "O", "O", "O", "O", "O", "O", "O", "Al", "Al", "Al", "Al", "Ga", "Ga", "Ga", "Ga"], "cell": [[5.809, 0.0, 0.0], [-2.925066, 11.899769, 0.0], [0.0, 0.0, 2.927117]], "positions": [[0.203395, 1.934882, 0.0], [2.757639, 2.091436, -0.0], [0.047462, 5.9645, 0.0], [2.836473, 5.935269, 0.0], [0.126295, 9.808333, 0.0], [2.680539, 9.964887, 0.0], [4.299005, -0.014615, 1.463558], [1.588828, 3.858448, 1.463558], [4.143072, 4.015002, 1.463558], [-1.259138, 7.884767, 1.463558], [1.295106, 8.041321, 1.463558], [-1.415071, 11.914385, 1.463558], [2.954693, 4.054115, 0.0], [-0.070759, 7.845654, -0.0], [1.391774, 1.89577, 1.463558], [1.49216, 10.003999, 1.463558], [4.36664, 1.090225, 0.0], [-1.482705, 10.809544, 0.0], [-0.020172, 4.85966, 1.463558], [2.904107, 7.040109, 1.463558]]}}], "superlattice": {"thicknesses_A": {"β-Al₀.₂₅In₀.₅Ga₁.₂₅O₃": 11.1, "β-AlGaO₃": 10.2}, "atoms_held": [2, 5, 9, 12, 16, 19, 22, 25, 29, 32, 36, 39, 44, 47, 50, 53, 58, 61, 64, 67, 71, 74, 78, 81, 85, 88, 93, 96, 100, 103, 107, 110, 113, 116, 121, 124, 127, 130, 135, 138], "structure_before_relaxing_A": {"symbols": ["O", "O", "O", "O", "O", "O", "O", "O", "O", "O", "O", "O", "O", "O", "O", "O", "O", "O", "O", "O", "O", "O", "O", "O", "O", "O", "O", "O", "O", "O", "O", "O", "O", "O", "O", "O", "O", "O", "O", "O", "O", "O", "In", "In", "In", "In", "In", "In", "In", "Al", "Al", "Al", "Ga", "Ga", "Ga", "Ga", "Ga", "Ga", "Ga", "Ga", "Ga", "Ga", "Ga", "Ga", "Ga", "Ga", "Ga", "Ga", "Ga", "Ga", "O", "O", "O", "O", "O", "O", "O", "O", "O", "O", "O", "O", "O", "O", "O", "O", "O", "O", "O", "O", "O", "O", "O", "O", "O", "O", "O", "O", "O", "O", "O", "O", "O", "O", "O", "O", "O", "O", "O", "O", "O", "O", "Al", "Al", "Al", "Al", "Al", "Al", "Al", "Al", "Al", "Al", "Al", "Al", "Al", "Al", "Ga", "Ga", "Ga", "Ga", "Ga", "Ga", "Ga", "Ga", "Ga", "Ga", "Ga", "Ga", "Ga", "Ga"], "cell": [[5.809, 0.0, 0.0], [-2.925066, 11.899769, 0.0], [0.0, 0.0, 21.325087]], "positions": [[0.203464, 1.845783, 0.0], [0.203464, 1.845783, 3.165765], [0.203464, 1.845783, 6.33153], [0.203464, 1.845783, 9.497295], [2.67586, 1.873616, 3.165765], [2.67586, 1.873616, 6.33153], [2.67586, 1.873616, 9.497295], [0.049843, 5.74516, 0.0], [0.049843, 5.74516, 3.165765], [0.049843, 5.74516, 6.33153], [0.049843, 5.74516, 9.497295], [2.825002, 6.118782, 3.165765], [2.825002, 6.118782, 6.33153], [2.825002, 6.118782, 9.497295], [0.179458, 10.02687, 0.0], [0.179458, 10.02687, 3.165765], [0.179458, 10.02687, 6.33153], [0.179458, 10.02687, 9.497295], [2.751245, 10.048528, 3.165765], [2.751245, 10.048528, 6.33153], [2.751245, 10.048528, 9.497295], [4.339961, 0.11527, 1.582882], [4.339961, 0.11527, 4.748647], [4.339961, 0.11527, 7.914412], [1.483257, 3.700347, 1.582882], [1.483257, 3.700347, 4.748647], [1.483257, 3.700347, 7.914412], [1.483257, 3.700347, 11.080177], [4.283417, 3.840409, 1.582882], [4.283417, 3.840409, 4.748647], [4.283417, 3.840409, 7.914412], [-1.41233, 8.013077, 1.582882], [-1.41233, 8.013077, 4.748647], [-1.41233, 8.013077, 7.914412], [-1.41233, 8.013077, 11.080177], [1.376556, 8.134524, 1.582882], [1.376556, 8.134524, 4.748647], [1.376556, 8.134524, 7.914412], [-1.459439, 11.873457, 1.582882], [-1.459439, 11.873457, 4.748647], [-1.459439, 11.873457, 7.914412], [-1.459439, 11.873457, 11.080177], [2.944301, 4.003379, 0.0], [2.944301, 4.003379, 3.165765], [2.944301, 4.003379, 6.33153], [2.944301, 4.003379, 9.497295], [-0.081469, 7.884607, 3.165765], [-0.081469, 7.884607, 6.33153], [-0.081469, 7.884607, 9.497295], [1.30467, 1.785459, 1.582882], [1.30467, 1.785459, 4.748647], [1.30467, 1.785459, 7.914412], [1.595114, 10.135021, 1.582882], [1.595114, 10.135021, 4.748647], [1.595114, 10.135021, 7.914412], [1.595114, 10.135021, 11.080177], [4.351385, 1.062431, 0.0], [4.351385, 1.062431, 3.165765], [4.351385, 1.062431, 6.33153], [4.351385, 1.062431, 9.497295], [-1.442604, 10.926703, 3.165765], [-1.442604, 10.926703, 6.33153], [-1.442604, 10.926703, 9.497295], [0.000137, 4.782432, 1.582882], [0.000137, 4.782432, 4.748647], [0.000137, 4.782432, 7.914412], [2.871512, 7.081836, 1.582882], [2.871512, 7.081836, 4.748647], [2.871512, 7.081836, 7.914412], [2.871512, 7.081836, 11.080177], [0.203395, 1.934882, 12.543736], [0.203395, 1.934882, 15.470853], [0.203395, 1.934882, 18.39797], [2.757639, 2.091436, 12.543736], [2.757639, 2.091436, 15.470853], [2.757639, 2.091436, 18.39797], [2.757639, 2.091436, 0.0], [0.047462, 5.9645, 12.543736], [0.047462, 5.9645, 15.470853], [0.047462, 5.9645, 18.39797], [2.836473, 5.935269, 12.543736], [2.836473, 5.935269, 15.470853], [2.836473, 5.935269, 18.39797], [2.836473, 5.935269, 0.0], [0.126295, 9.808333, 12.543736], [0.126295, 9.808333, 15.470853], [0.126295, 9.808333, 18.39797], [2.680539, 9.964887, 12.543736], [2.680539, 9.964887, 15.470853], [2.680539, 9.964887, 18.39797], [2.680539, 9.964887, 0.0], [1.373939, 11.885154, 11.080177], [1.373939, 11.885154, 14.007294], [1.373939, 11.885154, 16.934411], [1.373939, 11.885154, 19.861528], [1.588828, 3.858448, 14.007294], [1.588828, 3.858448, 16.934411], [1.588828, 3.858448, 19.861528], [4.143072, 4.015002, 11.080177], [4.143072, 4.015002, 14.007294], [4.143072, 4.015002, 16.934411], [4.143072, 4.015002, 19.861528], [-1.259138, 7.884767, 14.007294], [-1.259138, 7.884767, 16.934411], [-1.259138, 7.884767, 19.861528], [1.295106, 8.041321, 11.080177], [1.295106, 8.041321, 14.007294], [1.295106, 8.041321, 16.934411], [1.295106, 8.041321, 19.861528], [1.509995, 0.014616, 14.007294], [1.509995, 0.014616, 16.934411], [1.509995, 0.014616, 19.861528], [2.954693, 4.054115, 12.543736], [2.954693, 4.054115, 15.470853], [2.954693, 4.054115, 18.39797], [-0.070759, 7.845654, 12.543736], [-0.070759, 7.845654, 15.470853], [-0.070759, 7.845654, 18.39797], [-0.070759, 7.845654, 0.0], [1.391774, 1.89577, 11.080177], [1.391774, 1.89577, 14.007294], [1.391774, 1.89577, 16.934411], [1.391774, 1.89577, 19.861528], [1.49216, 10.003999, 14.007294], [1.49216, 10.003999, 16.934411], [1.49216, 10.003999, 19.861528], [4.36664, 1.090225, 12.543736], [4.36664, 1.090225, 15.470853], [4.36664, 1.090225, 18.39797], [-1.482705, 10.809544, 12.543736], [-1.482705, 10.809544, 15.470853], [-1.482705, 10.809544, 18.39797], [-1.482705, 10.809544, 0.0], [-0.020172, 4.85966, 11.080177], [-0.020172, 4.85966, 14.007294], [-0.020172, 4.85966, 16.934411], [-0.020172, 4.85966, 19.861528], [2.904107, 7.040109, 14.007294], [2.904107, 7.040109, 16.934411], [2.904107, 7.040109, 19.861528]]}, "structure_after_relaxing_A": {"symbols": ["O", "O", "O", "O", "O", "O", "O", "O", "O", "O", "O", "O", "O", "O", "O", "O", "O", "O", "O", "O", "O", "O", "O", "O", "O", "O", "O", "O", "O", "O", "O", "O", "O", "O", "O", "O", "O", "O", "O", "O", "O", "O", "In", "In", "In", "In", "In", "In", "In", "Al", "Al", "Al", "Ga", "Ga", "Ga", "Ga", "Ga", "Ga", "Ga", "Ga", "Ga", "Ga", "Ga", "Ga", "Ga", "Ga", "Ga", "Ga", "Ga", "Ga", "O", "O", "O", "O", "O", "O", "O", "O", "O", "O", "O", "O", "O", "O", "O", "O", "O", "O", "O", "O", "O", "O", "O", "O", "O", "O", "O", "O", "O", "O", "O", "O", "O", "O", "O", "O", "O", "O", "O", "O", "O", "O", "Al", "Al", "Al", "Al", "Al", "Al", "Al", "Al", "Al", "Al", "Al", "Al", "Al", "Al", "Ga", "Ga", "Ga", "Ga", "Ga", "Ga", "Ga", "Ga", "Ga", "Ga", "Ga", "Ga", "Ga", "Ga"], "cell": [[5.809, 0.0, 0.0], [-2.925066, 11.899769, 0.0], [0.0, 0.0, 21.325087]], "positions": [[0.187248, 1.884421, 0.077382], [0.203032, 1.836879, 3.179689], [0.203464, 1.845783, 6.33153], [0.203402, 1.895881, 9.474851], [2.677595, 1.895395, 3.158914], [2.67586, 1.873616, 6.33153], [2.689401, 1.915112, 9.496969], [0.050226, 5.958702, 0.084024], [0.091118, 5.77758, 3.205045], [0.049843, 5.74516, 6.33153], [0.03011, 5.715115, 9.466108], [2.881883, 6.180185, 3.140933], [2.825002, 6.118782, 6.33153], [2.846237, 6.160534, 9.47021], [0.116678, 9.839448, -0.004243], [0.169828, 10.010756, 3.168462], [0.179458, 10.02687, 6.33153], [0.164039, 9.985301, 9.490243], [2.757027, 9.98765, 3.159302], [2.751245, 10.048528, 6.33153], [2.75643, 9.995609, 9.478493], [4.317779, 0.064775, 1.627303], [4.339961, 0.11527, 4.748647], [4.339438, 0.101765, 7.90648], [1.488846, 3.746137, 1.597134], [1.483257, 3.700347, 4.748647], [1.50436, 3.710238, 7.920129], [1.544136, 3.789917, 11.15116], [4.33591, 3.89408, 1.605171], [4.283417, 3.840409, 4.748647], [4.279771, 3.8209, 7.924632], [-1.293859, 7.987891, 1.395675], [-1.41233, 8.013077, 4.748647], [-1.406232, 8.031775, 7.925182], [-1.342873, 7.938042, 11.237447], [1.31107, 8.097694, 1.469754], [1.376556, 8.134524, 4.748647], [1.355775, 8.128027, 7.92658], [-1.461323, 11.863427, 1.601794], [-1.459439, 11.873457, 4.748647], [-1.457292, 11.887269, 7.908944], [-1.438931, 11.8935, 11.019024], [2.998242, 4.045315, 0.019673], [2.95245, 4.047815, 3.157345], [2.944301, 4.003379, 6.33153], [2.975279, 4.05557, 9.538018], [-0.104213, 7.884078, 3.124241], [-0.081469, 7.884607, 6.33153], [-0.11305, 7.837493, 9.543195], [1.317469, 1.808251, 1.621572], [1.30467, 1.785459, 4.748647], [1.317034, 1.809135, 7.901556], [1.555001, 10.077282, 1.59788], [1.595114, 10.135021, 4.748647], [1.580844, 10.111522, 7.904319], [1.550192, 10.070156, 11.021557], [4.356905, 1.041118, 0.077206], [4.344693, 1.070945, 3.175312], [4.351385, 1.062431, 6.33153], [4.361267, 1.077906, 9.462131], [-1.457244, 10.916135, 3.17744], [-1.442604, 10.926703, 6.33153], [-1.451145, 10.910657, 9.464269], [0.034693, 4.882145, 1.590194], [0.000137, 4.782432, 4.748647], [0.001713, 4.760702, 7.894377], [2.907146, 7.171654, 1.567212], [2.871512, 7.081836, 4.748647], [2.870264, 7.109277, 7.894933], [2.881947, 7.058097, 11.08639], [0.218545, 1.898652, 12.517987], [0.203395, 1.934882, 15.470853], [0.205788, 1.88454, 18.403484], [2.752454, 2.070767, 12.545846], [2.757639, 2.091436, 15.470853], [2.754455, 2.077542, 18.403351], [2.693761, 1.913885, 0.070246], [0.05431, 5.974462, 12.513725], [0.047462, 5.9645, 15.470853], [0.078811, 5.999428, 18.384611], [2.819676, 5.904113, 12.51808], [2.836473, 5.935269, 15.470853], [2.842314, 5.955771, 18.429399], [2.828966, 6.12077, 0.084154], [0.113211, 9.823669, 12.59029], [0.126295, 9.808333, 15.470853], [0.123876, 9.819432, 18.39398], [2.702525, 9.997192, 12.576707], [2.680539, 9.964887, 15.470853], [2.673504, 9.965202, 18.411294], [2.69507, 10.000384, 0.019279], [1.393721, 11.976898, 11.004085], [1.374651, 11.902076, 13.992639], [1.373939, 11.885154, 16.934411], [1.369285, 11.888809, 19.895849], [1.583475, 3.856534, 14.011959], [1.588828, 3.858448, 16.934411], [1.532827, 3.820565, 19.76474], [4.213965, 3.94576, 11.22769], [4.145839, 4.017443, 14.030887], [4.143072, 4.015002, 16.934411], [4.259085, 3.99155, 19.689743], [-1.265033, 7.862941, 14.035626], [-1.259138, 7.884767, 16.934411], [-1.228913, 7.891761, 19.854184], [1.317847, 8.055735, 11.165917], [1.295854, 8.035928, 14.015932], [1.295106, 8.041321, 16.934411], [1.293109, 8.070225, 19.877496], [1.514204, 0.014688, 14.004664], [1.509995, 0.014616, 16.934411], [1.490491, -0.01034, 19.894277], [2.945591, 4.013904, 12.591766], [2.954693, 4.054115, 15.470853], [2.953566, 4.045666, 18.356711], [-0.070824, 7.872217, 12.598181], [-0.070759, 7.845654, 15.470853], [-0.063099, 7.868377, 18.384216], [-0.06001, 7.898039, -0.005458], [1.357402, 1.843928, 11.01121], [1.389612, 1.878912, 13.997181], [1.391774, 1.89577, 16.934411], [1.350656, 1.845844, 19.8913], [1.489241, 10.026674, 14.010976], [1.49216, 10.003999, 16.934411], [1.484681, 10.029318, 19.884481], [4.367345, 1.108026, 12.520275], [4.36664, 1.090225, 15.470853], [4.355928, 1.080588, 18.413975], [-1.466423, 10.831696, 12.52081], [-1.482705, 10.809544, 15.470853], [-1.490882, 10.815831, 18.409811], [-1.46958, 10.830948, 0.074136], [-0.00325, 4.817874, 11.082254], [-0.02264, 4.873092, 13.995525], [-0.020172, 4.85966, 16.934411], [0.018149, 4.921622, 19.85984], [2.898814, 7.02294, 13.992899], [2.904107, 7.040109, 16.934411], [2.915666, 7.112505, 19.868885]]}}, "run_times": ["r²SCAN relaxation of a strained layer in the DFT code, 2 runs (20 atoms): 23 to 35 s each on 16 vCPUs (AMD EPYC).", "r²SCAN bands and permittivity of a strained layer in the DFT code, 2 runs (20 atoms): 193 to 620 s each on 16 vCPUs (AMD EPYC, Intel Xeon).", "r²SCAN, HSE06, dielectric-dependent hybrid and spin–orbit levels of a strained layer in the DFT code, 2 runs (20 atoms): 45 to 257 s each on 16 vCPUs (AMD EPYC, Intel Xeon).", "r²SCAN relaxation of the superlattice (140 atoms): 239 s on 16 vCPUs (Intel Xeon)."]}